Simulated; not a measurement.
{"formula": "LaMnPdSi2", "space_group": "I-4m2", "property": "magnetic ground state among collinear orders", "method": {"name": "r²SCAN", "program": "dft", "known_error": "On metals of V to Ni other than oxides and halides in our tests, it told rightly whether a magnet has a net moment or is an antiferromagnet in 82 of 96, made strong magnets' net moments 14% too large on average, and gave moments to 13 of 22 that have no magnetic order. Its competing phases and elements may have used any of our builds. Put on one zero, their energies agreed within 0.13 meV per atom in nine of ten, but about one magnetic run in fifty ended in another state."}, "notes": ["The moments are spins alone, and a site's is that within a sphere whose radius is about 0.4 of its atom's shortest bond.", "The polarisation is averaged over about 0.1 eV.", "Moments that are too large can reverse the polarisation's sign, as they do in iron.", "In our tests r²SCAN made most magnetic metals' net moments too large, a few by over half. A weak moment can be several times too large, and even a large one may not be real."], "caution": "Some of these results are doubtful; see the notes after them.", "values": {"magnetic_order": "ferromagnetic", "kind_of_order_is_decided_in_this_method": true, "net_moment_μB_per_formula_unit": 4.05, "magnetisation_T": 0.51, "site_moments_μB": {"La": 0.04, "Mn": 3.72, "Pd": 0.12, "Si": -0.05}, "spin_polarisation_at_fermi_level_percent": 21, "list_of_orders": [{"order": "parallel spins", "energy_meV_per_magnetic_atom": 0}, {"order": "spins opposed in 1/4 of the Mn–Mn pairs at 4.23 Å and 1/3 at 5.97 Å", "energy_meV_per_magnetic_atom": 18.5}, {"order": "spins opposed in half of the Mn–Mn pairs at 4.23 Å and 2/3 at 5.97 Å", "energy_meV_per_magnetic_atom": 43}, {"order": "spins opposed in all of the Mn–Mn pairs at 4.23 Å and 1/3 at 5.97 Å", "energy_meV_per_magnetic_atom": 51}]}, "structure": {"cell": {"a": 4.226, "c": 10.333}, "sites": [["La", "2a", 0, 0, 0], ["Mn", "2c", 0, 0.5, 0.25], ["Pd", "2d", 0, 0.5, 0.75], ["Si", "4e", 0, 0, 0.382]], "relaxed_in": "r²SCAN", "starting_structure": "a calculated one from the Open Quantum Materials Database"}, "ground_state": {"method": "r²SCAN", "program": "dft", "energy_above_hull_meV_per_atom": 0}, "notes_on_the_results": {"notes": ["By their coarse meshes of k-points, the list's energies can be several meV off.", "This is the lowest state found from five collinear starts. The list's distances and energies, per Mn, are from rougher runs with fewer k-points, on the structure relaxed from parallel spins. With the two compared states relaxed and with the full k-points, the best other state lies 10.9 meV per Mn higher. The best other state turns over less often than the simplest orders do, as with two layers up and two down, or unevenly, as with one spin in four. Against parallel spins, the lowest of the simplest lies at +32 meV per Mn with the full k-points. The list leaves out further states, from +84 up."]}}